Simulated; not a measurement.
{"formula": "K4SiO4", "space_group": "P2_1/c", "property": "dielectric response", "method": {"name": "r²SCAN perturbation theory, at 0 K", "program": "dft", "known_error": "In our tests against measurements, in r²SCAN, electronic permittivities of main-group and closed-shell compounds were typically 4% too high (65 crystals), and static ones under 20 were 4% off (85, mostly measured at room temperature)."}, "notes": ["The indices and the reflectance, at normal incidence, hold well below the gap and above the vibrations, and the polarisability is by Clausius and Mossotti's relation. A single permittivity is a mean over directions, and the single index and the reflectance follow from the mean electronic permittivity. The principal indices are listed lowest first, and the birefringence is their spread.", "Tensors have x along a and y in the plane of a and b, and a Born tensor is that of the atom at its site's listed position, with a row for each direction of the field. An element's sites are numbered in the structure's order.", "The listed frequencies are harmonic, at Γ and transverse, with each degenerate set given once. Stability away from Γ wasn't calculated.", "The remaining notes are on the crystal's structure and ground state.", "The gap in r²SCAN is typically 20 to 30% too narrow, by our tests."], "values": {"static_permittivity": 7.13, "electronic_permittivity": 2.49, "ionic_permittivity": 4.65, "refractive_index": 1.58, "principal_refractive_indices": [1.573, 1.579, 1.581], "birefringence": 0.008, "reflectance_below_the_gap": 0.05, "electronic_polarisability_Å3_per_formula_unit": 12.5, "static_permittivity_tensor": [[6.65, 0, -0.13], [0, 7.45, 0], [-0.13, 0, 7.3]], "electronic_permittivity_tensor": [[2.47, 0, -0.01], [0, 2.49, 0], [-0.01, 0, 2.5]], "born_charges_e": [{"site": "K1", "mean": 1.14, "tensor": [[1.18, 0.11, -0.04], [0.11, 1.03, 0.12], [-0.03, 0.14, 1.2]]}, {"site": "K2", "mean": 1.14, "tensor": [[1.1, -0.06, -0.01], [-0.05, 1.27, -0.02], [0, -0.02, 1.06]]}, {"site": "K3", "mean": 1.13, "tensor": [[1.08, -0.05, 0.02], [-0.05, 1.21, 0.01], [0.02, 0.02, 1.09]]}, {"site": "K4", "mean": 1.13, "tensor": [[1.16, -0.03, -0.05], [-0.03, 1.02, -0.07], [-0.05, -0.08, 1.2]]}, {"site": "Si", "mean": 2.64, "tensor": [[2.59, 0, 0.03], [0.02, 2.63, 0], [0.01, 0, 2.71]]}, {"site": "O1", "mean": -1.78, "tensor": [[-2.22, 0.31, -0.09], [0.33, -1.63, 0.02], [-0.07, 0.02, -1.5]]}, {"site": "O2", "mean": -1.79, "tensor": [[-1.54, -0.1, 0.2], [-0.12, -1.72, 0.42], [0.21, 0.37, -2.11]]}, {"site": "O3", "mean": -1.8, "tensor": [[-1.45, -0.05, -0.05], [-0.02, -1.84, -0.47], [-0.04, -0.42, -2.1]]}, {"site": "O4", "mean": -1.81, "tensor": [[-1.89, 0.46, -0.01], [0.48, -1.97, 0.05], [-0.04, 0.07, -1.55]]}], "infrared_active_frequencies_cm-1": [54, 75, 83, 83, 89, 99, 103, 108, 115, 124, 128, 131, 135, 136, 138, 145, 146, 153, 164, 166, 172, 176, 182, 184, 189, 194, 199, 202, 216, 217, 227, 234, 234, 350, 366, 382, 394, 477, 481, 486, 488, 499, 514, 787, 787, 827, 828, 851, 861, 874, 888], "permittivity_that_each_adds": [0.16, 0.24, 0.06, 0.08, 0.22, 0.01, 0.01, 0.01, 0.15, 0.15, 0.16, 0.09, 0.07, 0.05, 0.0, 0.13, 0.1, 0.01, 0.18, 0.17, 0.0, 0.01, 0.49, 0.02, 0.0, 0.0, 0.42, 0.45, 0.16, 0.18, 0.27, 0.07, 0.07, 0.0, 0.0, 0.0, 0.0, 0.04, 0.0, 0.04, 0.01, 0.04, 0.0, 0.01, 0.0, 0.08, 0.05, 0.1, 0.03, 0.06, 0.0], "other_optical_frequencies_cm-1": [40, 44, 57, 74, 86, 89, 90, 97, 101, 110, 117, 119, 125, 130, 136, 137, 141, 145, 145, 153, 159, 167, 170, 172, 174, 185, 193, 196, 201, 204, 207, 209, 221, 231, 236, 245, 346, 350, 372, 382, 480, 488, 490, 496, 502, 510, 786, 788, 826, 848, 854, 855, 896, 898], "highest_polar_longitudinal_frequency_cm-1": 919}, "structure": {"cell": {"a": 10.34, "b": 6.404, "c": 10.288, "beta": 112.56}, "sites": [["K", "4e", 0.065, 0.0894, 0.2008], ["K", "4e", 0.1582, 0.6112, 0.0801], ["K", "4e", 0.3699, 0.6701, 0.8894], ["K", "4e", 0.4251, 0.1885, 0.7947], ["Si", "4e", 0.2406, 0.131, 0.9885], ["O", "4e", 0.0887, 0.2325, 0.9709], ["O", "4e", 0.219, 0.4995, 0.3434], ["O", "4e", 0.3028, 0.5244, 0.6281], ["O", "4e", 0.3538, 0.1755, 0.5104]], "relaxed_in": "r²SCAN", "starting_structure": "a measured one from the Crystallography Open Database"}, "ground_state": {"method": "r²SCAN", "program": "dft", "energy_above_hull_meV_per_atom": 0, "magnetic_order": "none"}, "notes_on_the_results": {"notes": ["Of the 4.65 that the ions add to the mean permittivity, 0.49 comes from the vibration at 182 cm⁻¹ (kinetic energy 56% K and 38% O), 0.45 from that at 202 cm⁻¹ (53% O and 40% K) and 0.42 from that at 199 cm⁻¹ (49% O and 43% K). The lowest vibration that adds 0.1 or more is at 54 cm⁻¹ (68% K and 30% O), and adds 0.16. The polar vibrations' mean frequency, weighted by what each adds and taken over inverse squares, is 132 cm⁻¹.", "The lowest optical vibration's kinetic energy is 59% K and 33% O, and the highest one's 54% O and 46% Si.", "The structure's symmetry forbids piezoelectricity."]}, "run_times": {"this_property": ["r²SCAN DFPT Γ-point phonons, permittivity and Born charges with their ground state (36 atoms, 18 k-points, further k-points of its own for the field's response): 3.4 min on 16 vCPUs (Intel Xeon)."]}}